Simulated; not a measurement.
{"formula": "YbCr2Si2", "space_group": "I4/mmm", "property": "Bader charges", "method": {"name": "r²SCAN, with Bader's analysis of the density", "program": "our DFT code", "known_error": "In our tests on over 100 crystals, our DFT code's and VASP's mean charges of an element differed by 0.01 e in the median, and by about 0.3 e at most, in perchlorates, where our DFT code's match a calculation with all the electrons."}, "notes": ["A Bader charge is not an oxidation state: in a salt it's usually smaller, and in an alloy it also counts how the atoms share the space.", "Our own script averages the atoms' charges, and gives any maximum of the density on a bond between two like atoms of a non-metal or metalloid to those atoms.", "Electrons between the atoms, as in an electride, count as an atom's unless the density has a maximum there.", "The values leave out spin–orbit coupling.", "The remaining notes are on the crystal's structure and ground state.", "r²SCAN binds trivalent Yb too weakly, by about 0.6 eV for each Yb atom beyond its usual error, and divalent YbCl₂ by 0.4, in our tests against measurement. It also puts Yb's filled 4f levels too high, which narrows the gap of a compound of divalent Yb or closes it.", "r²SCAN can give a metal moments that are too large, or that the real one lacks, and can choose the wrong order.", "r²SCAN's large moments on Cr made several metals' volumes over 5% too large in our tests."], "caution": "The crystal's structure or ground state is in some doubt; see the notes after the results.", "values": {"mean_charges_e": {"Yb": 1.46, "Cr": 0.46, "Si": -1.19}, "mean_basin_volumes_Å3": {"Yb": 15.4, "Cr": 13.6, "Si": 21.1}}, "structure": {"cell": {"a": 3.955, "c": 10.826}, "sites": [["Yb", "2a", 0, 0, 0], ["Cr", "4d", 0, 0.5, 0.25], ["Si", "4e", 0, 0, 0.3908]], "relaxed_in": "r²SCAN", "starting_structure": "a calculated one from the Materials Project"}, "ground_state": {"method": "r²SCAN", "program": "our DFT code", "energy_above_hull_meV_per_atom": 0, "magnetic_order": "ferrimagnetic"}, "notes_on_the_results": {"notes": ["The remaining notes are on the crystal's structure and ground state.", "Spin–orbit coupling takes the ground state's density of states at the Fermi level from 0.98 to 1.57 per eV per atom. So large a change may come from a sharp peak, and is then unreliable."]}, "run_times": {"this_property": ["Our DFT code, r²SCAN single point with Bader charges (5 atoms, 972 k-points, spin-polarised): 90 s on 4 vCPUs (AMD EPYC)."]}}